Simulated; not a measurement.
{"formula": "V2SiO4", "space_group": "Fd-3m", "property": "orbital make-up of the electronic states", "method": {"name": "r²SCAN+U (U = 1 eV on V), with Löwdin's projections of the states", "program": "our DFT code", "known_error": "In our tests on eleven compounds of Cr to Ni, VASP's U, which acts on other orbitals than our DFT code's, gave the d states 1 to 9 points more of the valence edge, in one made the lowest empty state another band's, and moved the d states' centre up by up to 0.4 eV and the anion's p down by up to 0.6 in the five where those were compared, while another choice of orbitals often changes a share by 10 to 60% of itself."}, "notes": ["Our DFT code projects the states on free atoms' orbitals, made orthogonal by Löwdin's method, and our own script averages over energy, so counts and shares are approximate.", "A shell's centre is the mean energy of the middle 80% of its filled states, over all its element's atoms, and its marks are the means around their 10% and 90% points. Its count includes its share of the bonds, so a formally empty shell has one too.", "What a shell has below the lowest energy that is counted, as in the 2s bands of N, O and F, is left out, so its count can be short.", "Energies are from the valence-band top, and states are counted down to −12 eV. A shell may have gaps between its marks, so its centre is a mean and needn't be a level. Weight in a distant band can pull a mark far out, and the centre too.", "The U lowers the filled states of the shell that it acts on and raises the empty ones, so these figures depend on its size.", "The shares of the highest filled and the lowest empty state are means over any states that are degenerate with them. Those within 0.3 eV can differ, since a flatter band nearby can outweigh that state.", "The rest of the states lies in shells that aren't named, such as most elements' outer s, or in no orbital, as between the atoms. Most metals' empty p shells aren't projected on, so their neighbours' counts and shares take in part of that weight.", "The remaining notes are on the crystal's structure and ground state.", "In our tests on oxides, the gap in r²SCAN with a U missed measured ones by 0.5 eV on average, and was about as often too wide as too narrow.", "r²SCAN+U can choose the wrong magnetic order, or give one to a crystal that really has none."], "caution": "The crystal's structure or ground state is in some doubt; see the notes after the results.", "values": {"filled_shells": {"V 3d": {"electrons_per_atom": 3.5, "centre_eV": -1.65, "lower_mark_eV": -6.5, "upper_mark_eV": -0.2}, "Si 3p": {"electrons_per_atom": 0.9, "centre_eV": -7.7, "lower_mark_eV": -8.5, "upper_mark_eV": -5.1}, "O 2p": {"electrons_per_atom": 5.1, "centre_eV": -6.05, "lower_mark_eV": -8.7, "upper_mark_eV": -4.3}}, "shares_within_0.3_eV_of_the_valence_band_top_percent": {"V 3d": 91, "O 2p": 7, "the rest": 1}, "shares_within_0.3_eV_of_the_conduction_band_bottom_percent": {"V 3d": 78, "O 2p": 4, "Si 3p": 2, "the rest": 16}, "shares_of_the_highest_filled_state_percent": {"V 3d": 91, "O 2p": 8, "Si 3p": 1, "the rest": 1}, "shares_of_the_lowest_empty_state_percent": {"V 3d": 79, "O 2p": 5, "Si 3p": 3, "the rest": 13}}, "structure": {"origin_choice": 2, "cell": {"a": 8.24}, "sites": [["V", "16c", 0, 0, 0], ["Si", "8b", 0.375, 0.375, 0.375], ["O", "32e", 0.2596, 0.2596, 0.2596]], "relaxed_in": "r²SCAN+U (U = 1 eV on V)", "starting_structure": "a calculated one from the Materials Project"}, "ground_state": {"method": "r²SCAN+U", "program": "our DFT code", "energy_above_hull_meV_per_atom": 0, "magnetic_order": "antiferromagnetic"}, "notes_on_the_results": {"notes": ["The remaining notes are on the crystal's structure and ground state.", "The crystal's relaxation began in space group Imma with 14 atoms in the primitive cell, and ended within 0.03 Å of the higher symmetry of space group Fd-3m.", "In its magnetic order, a distortion shifts atoms by up to 0.04 Å, which is averaged out in the structure that is given."]}, "run_times": {"this_property": ["Our DFT code, r²SCAN+U single point with density of states (28 atoms, 75 k-points, 700-point k-mesh for the density of states, spin-polarised): 2.0 min on 16 vCPUs (AMD EPYC)."]}}